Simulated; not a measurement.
{"defect": "P in place of In (an antisite)", "place": "1.0 Å into the InP from interface 1, the (001) interface of In₀.₅Ga₀.₅As under InP", "stack": "In₀.₅Ga₀.₅As on InP(001)", "series": ["P on the In site of InP in a stack of In₀.₅Ga₀.₅As on InP(001), by its depth at interface 1, the (001) interface of In₀.₅Ga₀.₅As under InP"], "model": "The clean cell has 192 atoms and is 11.8 × 11.8 Å in the plane. It repeats 19 Å of In₀.₅Ga₀.₅As and 16 Å of InP, with no vacuum. The cell is a coherent (001) superlattice of 19 Å of In₀.₅Ga₀.₅As and 16 Å of InP, with InP's r²SCAN lattice constant in the plane (a = 5.907 Å). The In₀.₅Ga₀.₅As is stretched by 0.3%. An alloy is ordered, so that each site's four neighbours have their sublattice's mean composition, and its band edges differ somewhat from a random one's. Both interfaces have In–As bonds. It was built from the ideal lattices, and r²SCAN relaxed its atoms and its period.", "method": "Plane-wave PAW DFT in our DFT code, with waves that fade out about a cutoff of 510 eV and end at 561, the one k-point (¼, ¼, ¼) and 0.01 eV of Gaussian smearing. The meta-GGA r²SCAN and the screened hybrid HSE06 each relaxed all the atoms, at a fixed lattice. The learned potential PET-MAD, which knows no charge, relaxed 46 starts near this site and proposed 22 forms. Rough neutral single points, and then the relaxed states' orbitals, suggested which charges could be stable with the Fermi level between about -0.5 and 1.2 eV on HSE06's scale below. No charge past ±4 was tried, nor past ±2 in a cell that differs from the clean one only by an O atom or an added H. r²SCAN relaxed the likeliest forms, and some that were built by rule, with the charge +2, +1, 0, −1 or −2. In each charge that it held, it also relaxed any new form among the lowest two that another learned potential found from those forms and 32 or more distortions. That search had two rounds, whose starts and forms are counted together, repeats included. The second had more and other distortions, and handed up to twice as many forms to r²SCAN. HSE06 relaxed the lowest of them and further starts, with the charge +2, +1, 0, −1 or −2. Each charge's lowest state was then solved again, in every functional, with a free spin and a search for lower electronic states. A charge counts only if it stays at the defect. Its periodic images are removed by this study's own solution of Komsa and Pasquarello's model, with a Gaussian charge and a fitted dipole between layers of calculated permittivity, lined up at the far atoms. As a check, HSE06 relaxed each state again in a cell of twice the area, without that search. A layer's band edges are calculated apart, in the same functional on a k-mesh, and lined up by the potential at its inner atoms. They are the bulk material's, and lack a thin layer's confinement, though a monolayer's are those of the lone sheet. A crystal's have r²SCAN's shift from spin–orbit coupling, which nothing else has, and a glass's lie in the tails of its bands. No energy has vibrations or temperature.", "known_errors": "Against 10 measured levels of dangling bonds at Si and SiC under SiO₂, HSE06 was 0.58 eV off on average (28% of the gap). That failed our check, as it did no better between like cases than predicting no change. On Si its +1/0 levels were on average 0.31 eV too low (28%), and its 0/−1 levels 0.13 eV too high (12%). On SiC those of a C adatom over a second-layer C, which may not be the measured centre, were 2.01 eV too high (62%). Against 46 measured levels of main-group defects in bulk crystals, placed in the middle of such stacks' channels, HSE06 gave a value for 43, and was 0.13 eV off on average (7% of the gap). That missed our marks, but beat predicting no change between like cases. Against 24 measured levels of transition metals placed likewise, HSE06 was 0.18 eV off on average (13% of the gap). That passed our check. Against 7 measured valence offsets of heterojunctions, HSE06 was 0.12 eV off on average (23% of their size). That missed our marks, but beat predicting no change between like cases. HSE06's isotropic hyperfine couplings were a median of 22% from 9 measured ones. That missed our marks, but beat predicting no change between like cases. This stack's HSE06 barrier for holes from In₀.₅Ga₀.₅As into InP, as a mean over its interfaces, is 0.11 eV (33%) over the median of 3 laboratories' measurements. A 4×4 k-mesh moved r²SCAN's formation energies of seven defects by up to 0.03 eV (about 1%) in a stack on Si that is 12 Å wide, and a Si vacancy's by 0.18 eV (about 5%) in one of 11 Å. The search for forms had one round unless the method says two, and it can miss a lower one, above all in a glass. After one round, a harder search put some charge over 0.1 eV lower in r²SCAN in 18 of 70 random defects, by 0.55 eV on average (19% of those formation energies) and up to 1.3. After two, a third round did so in 8 of 50 others, by 0.47 eV on average (23% of those formation energies) and up to 1.0. A state with fewer than two unpaired electrons had our DFT code's light search for lower electronic states, and its standard one lowered none of 180 such states. In 139 defects, VASP's r²SCAN levels on the same structures differed by 0.02 eV on average (0.8% of the first layer's HSE06 gap).", "notes": ["At a level outside the gap of In₀.₅Ga₀.₅As, one of the two charges would in time give its carrier to those bands. It stays at the defect here, since this thin cell's gap is wider or its own atoms hold it."], "conventions": "Edges, levels and orbitals count from each functional's own valence edge of In₀.₅Ga₀.₅As, where that layer comes nearest to the defect. A formation energy has the Fermi level there, and exchanges atoms with black P and tetragonal In. A solid element has its r²SCAN structure, a dense k-mesh, and no spin unless it's Cr, Mn, Fe, Co or Ni. A hybrid's energy for a metal is a doubtful zero, as the program often warned there of an unstable state, and its search lowered Co and Ni by 0.1 to 0.3 eV an atom. Atoms keep their numbers in the clean stack. The near atoms' places count from the defect's centre, with z across the layers. Each is at its periodic image nearest that, so a bond may cross the cell's edge. An IAO charge is an atom's charge in our DFT code's intrinsic atomic orbitals. A distortion includes any shift of whole layers against each other, which so small a cell can exaggerate.", "the_site_in_the_clean_stack_in_HSE06": {"atoms": [{"atom": "In112", "bonds_angstrom": ["P 2.561", "P 2.561", "As 2.627", "As 2.627"], "bond_angles_degrees": [107.2, 108.5, 108.5, 108.6, 112.0, 112.1], "iao_charge": 0.29}]}, "band_edges_eV": {"HSE06": {"In₀.₅Ga₀.₅As": {"valence": 0.0, "conduction": 0.51}, "InP": {"valence": -0.46, "conduction": 0.86}}, "HISS": {"In₀.₅Ga₀.₅As": {"valence": 0.0, "conduction": 0.83}, "InP": {"valence": -0.5, "conduction": 1.2}}, "TASK": {"In₀.₅Ga₀.₅As": {"valence": 0.0, "conduction": 0.82}, "InP": {"valence": -0.47, "conduction": 1.32}}, "r²SCAN": {"In₀.₅Ga₀.₅As": {"valence": 0.0, "conduction": 0.19}, "InP": {"valence": -0.42, "conduction": 0.58}}, "G₀W₀ from HSE06, in the bulk crystal, on HSE06's scale, with no like correction to the defect's levels": {"known_error": "G₀W₀'s edges aren't shown to be better than the hybrids'. It has no vertex terms or vibrations, its gap of Si is 1.41 eV, or 26% over the 1.12 measured at room temperature, and a start from r²SCAN made seven crystals' gaps 6 to 15% narrower.", "In₀.₅Ga₀.₅As": {"valence": -0.54, "conduction": 0.13}, "InP": {"valence": -1.03, "conduction": 0.44}}}, "lowest held charges as the Fermi level rises through the gap of In₀.₅Ga₀.₅As": {"HSE06": ["+2", "+1"], "HISS": ["+2", "+1", "0"], "TASK": ["+2", "+1", "0"], "r²SCAN": ["+2", "+1"]}, "charge_transition_levels": [{"charges": "+2/+1", "eV": {"HSE06": 0.42, "HISS": 0.57, "TASK": 0.38, "r²SCAN": 0.18}, "against In₀.₅Ga₀.₅As": {"in the gap": ["HSE06", "HISS", "TASK", "r²SCAN"]}, "in_HSE06": {"both_charges_can_be_the_lowest": true, "mass_weighted_distortion_angstrom_root_u": 4.2, "that without the shift of the whole In₀.₅Ga₀.₅As against the rest": 3.6, "from the edges of In₀.₅Ga₀.₅As, eV": {"over_valence": 0.42, "under_conduction": 0.09}, "from the edges of InP, eV": {"over_valence": 0.88, "under_conduction": 0.44}, "at the fixed atoms of charge +2": {"vertical_level_eV": 0.66, "relaxation_energy_eV": 0.24}, "at the fixed atoms of charge +1": {"vertical_level_eV": 0.06, "relaxation_energy_eV": 0.36}, "eV in a cell of twice the area": 0.44}}, {"charges": "+1/0", "eV": {"HSE06": 0.58, "HISS": 0.76, "TASK": 0.55, "r²SCAN": 0.38}, "against In₀.₅Ga₀.₅As": {"over the conduction edge": ["HSE06", "r²SCAN"], "in the gap": ["HISS", "TASK"]}, "in_HSE06": {"both_charges_can_be_the_lowest": true, "mass_weighted_distortion_angstrom_root_u": 5.3, "that without the shift of the whole In₀.₅Ga₀.₅As against the rest": 4.2, "from the edges of In₀.₅Ga₀.₅As, eV": {"over_valence": 0.58, "under_conduction": -0.07}, "from the edges of InP, eV": {"over_valence": 1.04, "under_conduction": 0.28}, "at the fixed atoms of charge +1": {"vertical_level_eV": 0.78, "relaxation_energy_eV": 0.2}, "at the fixed atoms of charge 0": {"vertical_level_eV": 0.32, "relaxation_energy_eV": 0.26}, "eV in a cell of twice the area": 0.61}}, {"charges": "0/−1", "eV": {"HSE06": 1.2, "HISS": 1.37, "TASK": 1.02, "r²SCAN": 0.92}, "against In₀.₅Ga₀.₅As": {"over the conduction edge": ["HSE06", "HISS", "TASK", "r²SCAN"]}, "in_HSE06": {"both_charges_can_be_the_lowest": true, "mass_weighted_distortion_angstrom_root_u": 10.4, "that without the shift of the whole In₀.₅Ga₀.₅As against the rest": 8.7, "note": "The two charges differ in their bonds, so the distortion and any relaxation energy include that rebonding, which may have a barrier.", "from the edges of In₀.₅Ga₀.₅As, eV": {"over_valence": 1.2, "under_conduction": -0.69}, "from the edges of InP, eV": {"over_valence": 1.66, "under_conduction": -0.34}, "at the fixed atoms of charge −1": {"vertical_level_eV": 0.77, "relaxation_energy_eV": 0.43}, "eV in a cell of twice the area": 1.15}}], "U = E(q+1) + E(q−1) − 2E(q), in eV, by q": {"+1": {"HSE06": 0.16, "HISS": 0.19, "TASK": 0.17, "r²SCAN": 0.2}, "0": {"HSE06": 0.62, "HISS": 0.61, "TASK": 0.47, "r²SCAN": 0.54}, "−1": {"r²SCAN": 0.16}}, "charge_states": [{"charge": "+2", "formation_energy_eV": {"HSE06": 1.7, "HISS": 1.81, "r²SCAN": 2.13}, "in_HSE06": {"net_spin_moment_mu_B": 0, "atoms": [{"atom": "P193", "bonds_angstrom": {"P116": 2.252, "P120": 2.252, "As100": 2.389, "As104": 2.389}, "bond_angles_degrees": [107.4, 108.8, 108.8, 109.0, 111.4, 111.4], "iao_charge": 0.39}], "new_bonds_angstrom": {"As100–P193": 2.39, "As104–P193": 2.39, "P116–P193": 2.25, "P120–P193": 2.25}, "largest_move_of_a_host_atom_angstrom": {"within 5 Å": 0.3, "beyond": 0.08}, "localised_orbitals": [{"eV": 0.62, "spin": "both", "filling": 0.0, "share_on_the_near_atoms": 0.66, "largest_shares": {"As100": 0.12, "As104": 0.12, "P193": 0.11, "P120": 0.08}}], "included_correction_for_periodic_images_eV": 0.11, "near_atoms_angstrom": {"P193": [-0.07, -0.13, -0.17], "P120": [1.24, 1.15, 1.14], "P116": [-1.38, -1.41, 1.14], "As100": [-1.37, 1.29, -1.58], "As104": [1.23, -1.55, -1.58], "In127": [-0.14, 2.8, 2.75], "In122": [2.85, -0.2, 2.79], "In105": [2.86, 2.79, -0.2], "In124": [-2.99, -0.07, 2.79], "In107": [-3.02, 2.8, -0.08], "In128": [-0.01, -3.06, 2.75], "In106": [2.87, -3.06, -0.08], "Ga95": [0.0, 2.78, -3.21], "In90": [2.87, -0.08, -3.15], "In108": [-3.0, -3.06, -0.2], "In92": [-3.01, -0.19, -3.15], "Ga96": [-0.15, -3.05, -3.21]}}, "change of HSE06's formation energy in a cell of twice the area, eV": 0.02}, {"charge": "+1", "formation_energy_eV": {"HSE06": 2.12, "HISS": 2.37, "r²SCAN": 2.31}, "in_HSE06": {"net_spin_moment_mu_B": 1, "atoms": [{"atom": "P193", "bonds_angstrom": {"P116": 2.279, "P120": 2.281, "As100": 2.415, "As104": 2.671}, "bond_angles_degrees": [106.0, 108.1, 108.6, 108.9, 110.0, 115.1], "iao_charge": 0.23}, {"atom": "As104", "bonds_angstrom": {"Ga96": 2.486, "In106": 2.619, "In90": 2.633, "P193": 2.671}, "bond_angles_degrees": [105.4, 105.9, 106.6, 108.6, 113.5, 116.1], "iao_charge": -0.16, "iao_charge_in_the_clean_stack": -0.22}], "new_bonds_angstrom": {"As100–P193": 2.41, "As104–P193": 2.67, "P116–P193": 2.28, "P120–P193": 2.28}, "largest_move_of_a_host_atom_angstrom": {"within 5 Å": 0.28, "beyond": 0.09}, "hirshfeld_spins": {"As104": 0.3, "P193": 0.14, "P120": 0.08, "As100": 0.06}, "hyperfine_couplings_MHz": [{"atom": "P193", "isotope": "P-31", "isotropic": 2204.0, "principal_values": [2180.3, 2187.8, 2244.0]}, {"atom": "As104", "isotope": "As-75", "isotropic": 644.9, "principal_values": [544.3, 549.8, 840.6]}, {"atom": "P120", "isotope": "P-31", "isotropic": 122.8, "principal_values": [92.6, 97.4, 178.3]}, {"atom": "As100", "isotope": "As-75", "isotropic": 79.5, "principal_values": [60.5, 62.0, 115.9]}], "localised_orbitals": [{"eV": 0.07, "spin": "up", "filling": 1.0, "share_on_the_near_atoms": 0.72, "largest_shares": {"As104": 0.24, "P193": 0.15, "P120": 0.08, "As100": 0.06}}, {"eV": 0.78, "spin": "down", "filling": 0.0, "share_on_the_near_atoms": 0.68, "largest_shares": {"As104": 0.18, "P193": 0.11, "As100": 0.08, "P120": 0.08}}], "included_correction_for_periodic_images_eV": 0.03, "near_atoms_angstrom": {"P193": [-0.07, -0.08, -0.1], "P120": [1.21, 1.25, 1.24], "P116": [-1.43, -1.36, 1.2], "As100": [-1.4, 1.34, -1.54], "As104": [1.3, -1.7, -1.72], "In122": [2.82, -0.15, 2.77], "In105": [2.84, 2.79, -0.17], "In127": [-0.14, 2.86, 2.8], "In128": [-0.03, -3.02, 2.73], "In124": [-3.02, -0.05, 2.81], "In107": [-3.03, 2.82, -0.07], "Ga95": [-0.01, 2.77, -3.18], "In106": [2.88, -3.08, -0.15], "In108": [-2.97, -3.02, -0.19], "In90": [2.88, -0.16, -3.16], "In92": [-2.97, -0.18, -3.12], "Ga96": [-0.05, -3.11, -3.26]}}, "change of HSE06's formation energy in a cell of twice the area, eV": 0.04}, {"charge": "0", "formation_energy_eV": {"HSE06": 2.7, "HISS": 3.13, "r²SCAN": 2.69}, "in_HSE06": {"net_spin_moment_mu_B": 0, "atoms": [{"atom": "P193", "bonds_angstrom": {"P120": 2.28, "P116": 2.301, "As100": 2.43}, "bond_angles_degrees": [106.6, 109.2, 110.2], "iao_charge": 0.15}], "new_bonds_angstrom": {"As100–P193": 2.43, "P116–P193": 2.3, "P120–P193": 2.28}, "largest_move_of_a_host_atom_angstrom": {"within 5 Å": 0.31, "beyond": 0.19}, "localised_orbitals": [{"eV": 0.31, "spin": "both", "filling": 1.0, "share_on_the_near_atoms": 0.73, "largest_shares": {"As104": 0.27, "P193": 0.14, "P120": 0.08, "Ga96": 0.06}}], "included_correction_for_periodic_images_eV": 0.0, "near_atoms_angstrom": {"P193": [0.0, 0.0, 0.0], "P120": [1.18, 1.39, 1.37], "P116": [-1.44, -1.31, 1.23], "As100": [-1.38, 1.33, -1.49], "As104": [1.21, -1.79, -1.83], "In122": [2.8, -0.11, 2.76], "In105": [2.82, 2.78, -0.14], "In128": [-0.04, -2.98, 2.71], "In127": [-0.16, 2.97, 2.87], "In107": [-3.03, 2.82, -0.07], "In124": [-3.04, -0.03, 2.81], "Ga95": [-0.01, 2.73, -3.16], "In106": [2.83, -3.07, -0.26], "In108": [-2.92, -2.99, -0.2], "In92": [-2.91, -0.21, -3.09], "In90": [2.85, -0.29, -3.15], "Ga96": [0.05, -3.22, -3.36]}}, "change of HSE06's formation energy in a cell of twice the area, eV": 0.07, "higher_forms_without_the_electronic_search": {"HSE06": [{"eV_higher": 0.05, "net_spin_moment_mu_B": 0, "new_bonds_angstrom": {"As104–P193": 2.39, "P116–P193": 2.24, "P120–P193": 2.26}}], "r²SCAN": [{"eV_higher": 0.05, "net_spin_moment_mu_B": 0, "new_bonds_angstrom": {"As100–P193": 2.41, "P116–P193": 2.26, "P120–P193": 2.25}}]}}, {"charge": "−1", "formation_energy_eV": {"HSE06": 3.9, "HISS": 4.5, "r²SCAN": 3.61}, "in_HSE06": {"net_spin_moment_mu_B": 1, "atoms": [{"atom": "P193", "bonds_angstrom": {"P116": 2.244, "P120": 2.253, "As104": 2.626}, "bond_angles_degrees": [112.9, 118.2, 123.6], "iao_charge": -0.01}], "new_bonds_angstrom": {"As104–P193": 2.63, "P116–P193": 2.24, "P120–P193": 2.25}, "largest_move_of_a_host_atom_angstrom": {"within 5 Å": 0.35, "beyond": 0.17}, "hirshfeld_spins": {"P193": 0.31, "As104": 0.19, "P120": 0.07, "Ga96": 0.05}, "hyperfine_couplings_MHz": [{"atom": "P193", "isotope": "P-31", "isotropic": 908.1, "principal_values": [778.9, 793.3, 1152.2]}, {"atom": "As104", "isotope": "As-75", "isotropic": 665.8, "principal_values": [610.3, 619.6, 767.4]}, {"atom": "Ga96", "isotope": "Ga-69", "isotropic": 239.2, "principal_values": [226.9, 230.6, 260.1]}, {"atom": "As87", "isotope": "As-75", "isotropic": 109.6, "principal_values": [101.9, 104.3, 122.7]}], "localised_orbitals": [{"eV": -0.21, "spin": "up", "filling": 1.0, "share_on_the_near_atoms": 0.61, "largest_shares": {"P193": 0.21, "As100": 0.09, "As104": 0.08, "P120": 0.06}}, {"eV": -0.02, "spin": "down", "filling": 1.0, "share_on_the_near_atoms": 0.66, "largest_shares": {"P193": 0.2, "As100": 0.15, "As104": 0.11, "P120": 0.04}}, {"eV": 0.79, "spin": "up", "filling": 1.0, "share_on_the_near_atoms": 0.73, "largest_shares": {"P193": 0.23, "As104": 0.2, "P120": 0.08, "Ga96": 0.06}}], "included_correction_for_periodic_images_eV": 0.02, "near_atoms_angstrom": {"P193": [0.57, -0.72, 0.61], "P120": [1.3, 1.26, 1.4], "As100": [-1.23, 1.26, -1.58], "P116": [-1.41, -1.49, 1.36], "As104": [1.21, -1.68, -1.74], "In105": [2.79, 2.75, -0.18], "In127": [-0.14, 2.87, 2.78], "In107": [-2.92, 2.74, -0.27], "In122": [2.89, -0.14, 2.83], "In124": [-3.01, -0.06, 2.78], "In106": [2.82, -3.03, -0.18], "In128": [-0.04, -3.1, 2.8], "In108": [-2.93, -2.99, -0.2], "In90": [2.8, -0.15, -3.15], "Ga95": [-0.2, 2.77, -3.2], "In92": [-2.92, -0.01, -3.1], "Ga96": [-0.05, -3.09, -3.31]}}, "change of HSE06's formation energy in a cell of twice the area, eV": 0.02, "higher_forms_without_the_electronic_search": {"HSE06": [{"eV_higher": 0.04, "net_spin_moment_mu_B": 1, "new_bonds_angstrom": {"P116–P193": 2.25, "P120–P193": 2.26}}], "r²SCAN": [{"eV_higher": 0.04, "net_spin_moment_mu_B": 1, "new_bonds_angstrom": {"P116–P193": 2.26, "P120–P193": 2.26}}]}}], "to_add_to_HSE06's_formation_energies_eV": {"with P from InP that is in equilibrium with the element In": 0.67, "with In from InP that is in equilibrium with the element P": -0.67}, "HSE06's levels beyond that range, without the electronic search, eV": {"−1/−2": 1.35}, "agreement_of_the_functionals": {"formation_energies_of_one_sign": "4 of 4"}, "run_times": ["r²SCAN relaxation in our DFT code, 18 runs (192 atoms): 85 to 547 s each on 16 vCPUs (AMD EPYC, Intel Xeon).", "search of the defect's forms with the learned potential PET-MAD, 2 runs (192 atoms): 73 to 130 s each on 16 vCPUs (AMD EPYC, Intel Xeon).", "r²SCAN single point with a search for lower states in our DFT code, 7 runs (192 atoms): 126 to 562 s each on 32 vCPUs (AMD EPYC, Intel Xeon).", "r²SCAN rough single points on the proposed forms in our DFT code, 6 runs (192 atoms): 132 to 411 s each on 16 vCPUs (AMD EPYC, AMD EPYC 9755, Intel Xeon, Intel Xeon 6975P-C).", "r²SCAN relaxation in our DFT code, 10 runs (192 atoms): 217 to 1,180 s each on 32 vCPUs (AMD EPYC, Intel Xeon).", "relaxations with a learned potential, and not DFT, 10 runs (192 atoms): 4 to 10 s each on one shared H100.", "HSE06 relaxation in our DFT code, 8 runs (192 atoms): 241 to 1,027 s each on 32 vCPUs (AMD EPYC, Intel Xeon).", "HSE06 single point with a search for lower states in our DFT code (192 atoms): 58 s on one H200.", "HSE06 relaxation in our DFT code, 6 runs (192 to 384 atoms): 26 to 152 s each on one H100.", "HSE06 single point with a search for lower states in our DFT code, 9 runs (192 atoms): 59 to 68 s each on one H100.", "HISS single point with a search for lower states in our DFT code, 5 runs (192 atoms): 76 to 92 s each on one H100.", "TASK single point with a search for lower states in our DFT code, 4 runs (192 atoms): 16 to 19 s each on one H100.", "TASK single point with a search for lower states in our DFT code (192 atoms): 143 s on 32 vCPUs (AMD EPYC)."]}